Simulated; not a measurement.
{"subject": "A step of wet etching: the Si–H bond of Si(SiH₃)₂(OH)–H, attacked in water by NH₂O⁻, with 3 further water molecules", "context": "The cluster is a free molecule that stands for one site of silicon, with no lattice to hold it. The etchant is met in alkalis with hydroxylamine. Clusters and etchants are crossed systematically, so this needn't be a workable etch, and one step's rate isn't a film's etch rate.", "cluster_smiles": "O[Si:1]([SiH3])([SiH3])[H:2]", "etchant_smiles": "[O-:3]N", "numbered_atoms": "1 is the centre, 2 leaves it, and 3 or an atom like it attacks. Protons on N, O, S and halogens are free to move, so the names are of the starting forms.", "total_charge": -1, "method": {"search": "A learned potential (OrbMol-v2), with a correction for the solvent that we fitted to DFT, searched at random for the complexes, intermediates and saddles, with protons passing directly or by way of the other molecules. It kept only paths on which the named etchant breaks the named bond, though a water may bind the centre too, and which leave the cluster's other bonds whole. So an attack by another of the molecules, on another bond or on a capping group may be faster. Most of that search ran on a quicker network that we taught to copy the potential, which then refined the lowest. All structures are closed shells, so no path by way of radicals, or of the solid's own electrons and holes, was searched.", "structures_and_vibrations": "B3LYP-D4 in PySCF, in a C-PCM continuum of water with SMD's radii (but at least 2 Å for metals), then converged the lowest candidates, followed each saddle downhill to both its ends by relaxations in short steps, and gave the vibrations, by differences of its forces. Its basis is def2-SVP on H to F, and def2-TZVP on heavier atoms without the main groups' f functions, with diffuse functions on N, chalcogens and halogens. Every structure, vibration and energy here is from DFT or beyond. ", "energies": "Final energies are single points by PySCF, in the def2-TZVPD basis with density fitting, in SMD's continuum of water at 25 °C, with SMD18's radii for Br and I and at least 2 Å for each metal. Elements past Kr have def2's scalar-relativistic core potentials, and there is no other relativity, no spin–orbit coupling and no counterpoise correction. The second continuum is C-PCM, with 1.2 times the van der Waals radii (1.32 Å for H, and at least 2.4 Å for metals) and no surface tensions. The values in a vacuum are on the same structures. There most ions with two or more negative charges don't bind their last electrons, which only the basis holds in. CCSD(T) is a composite estimate of its basis limit in a vacuum, with ωB97M-V's solvation energy added: Hartree–Fock in quadruple zeta, MP2's correlation extrapolated from triple and quadruple zeta (both by PySCF), and Psi4's DLPNO-CCSD(T) less its local MP2 in triple zeta, with its normal cut-offs, but for a tight one on pairs and looser ones on triples. The bases are jun-cc-pV(n+d)Z for H, B to F and Al to Cl, cc-pwCVnZ for the d block, and aug-cc-pwCVnZ less its highest diffuse shell for the heavier p block, with core potentials from Cu on. The d block's outer cores and the heavier p block's d shells are correlated, and other cores are frozen. On 14 small reactions of ours, the local approximation was 0.014 eV (0.6% of their mean size) from canonical CCSD(T) on average, and at most 0.04 eV (3%), and bound every complex a little too weakly.", "charges_and_bond_orders": "Charges, Wiberg's bond orders (both in intrinsic atomic orbitals) and frontier levels are ωB97M-V's in SMD. Atoms are numbered by their lines in that point's own structure, and angles are in degrees.", "free_energies": "A free energy adds to each method's energy the zero-point and thermal terms of a rigid rotor and harmonic oscillator, with Grimme's free-rotor entropy for soft modes, at 1 mol/L. Each state is the lowest arrangement that was found for it, with no symmetry number or entropy of conformers, so values are for one bond. Changes of conformer and of hydrogen bonds, the moves of protons away from an intermediate's centre or within the reactants' and products' complexes, and a metal's uptake of water are all taken to be fast.", "barriers_and_rates": "The barrier is the largest rise in free energy along the path, from the separate reactants, their complex, or any intermediate that is reached before that rise's top. B3LYP-D4, with estimated thermal terms, judges which minima off the path are so reached. But where such a minimum seemed deep enough to raise the barrier, and its way in lay within about 30 kJ/mol of that top, ωB97M-V at 25 °C settles it for all methods. Every method's barrier is along the path that is lowest by ωB97M-V, which needn't be its own lowest. Rates are Eyring's, with no tunnelling or recrossing. The continuum is that of pure water at 25 °C at every temperature, which is a rough stand-in for a hot or concentrated bath, and its own entropy is counted in the energy. Bringing molecules together costs a gas's entropy here, so a barrier from the separate reactants probably grows too fast with temperature, by roughly 15 kJ/mol in 100 K, and these rates give no reliable activation energy."}, "known_errors": "These calculations missed their check against measurements, in every method. On 31 measured rates of molecules in water, ωB97M-V's barriers are 13 kJ/mol (17%) off on average, which is over a hundredfold in rate. It orders 49 of 53 clearly different pairs of molecules' rates rightly, but its differences are about as far off as the measured ones are large. Against 19 etch rates of Si, Ge and their compounds, each taken as one site's barrier, it's 27 kJ/mol (30%) off, and orders only 16 of 21 clear pairs rightly, so it doesn't predict selectivities. Its 22 activation energies are 30 kJ/mol (51%) too low on average. No molecule tested an oxidation, fluoride's attack on Si, or any bond of Si or Ge but Si–O, and nothing tested HfO₂, ZrO₂, a low-k film or any III–V compound but AlN. For Si–Si and Si–H bonds, ωB97M-V's barriers are 4 kJ/mol (5%) off on average against five etch rates of silicon, in baths with no oxidant. In our own tests, three new searches in place of the one, with an earlier and less thorough way of following them up, moved 102 barriers by 4 kJ/mol (6%) on average, 13 of them by over 10, and by at most 26. Converging and vibrating the structures again in a triple-zeta basis on every atom moved 21 smaller cases' barriers by 1.2 kJ/mol (1.4%) on average, and by at most 4. The forces leave out the grid's response. Adding it, on a finer grid, moved 34 structures' free energies by 0.3 kJ/mol on average (0.4% of a typical barrier), and by at most 3.", "separate_reactants": {"about": "The zero of every level is the cluster alone at 1 mol/L, and the etchant together with its waters at 1 mol/L, each in the continuum. The etchant's waters are arranged as in a further search, for forms with fewer hydrogen bonds, whose softer vibrations lower the free energy. ", "cluster": {"centre": "Si2", "centre's_charge": 0.7, "centre's_neighbours": [{"atoms": "Si2–H6", "group": "H, which leaves", "length_ang": 1.486, "bond_order": 0.93, "charge": -0.14}, {"atoms": "Si2–O1", "group": "OH", "length_ang": 1.676, "bond_order": 0.74, "charge": -0.91, "hydrogen_bonds_accepted": 0, "angle_from_the_leaving_atom": 104}, {"atoms": "Si2–Si3", "group": "SiH₃", "length_ang": 2.355, "bond_order": 0.96, "charge": 0.35, "angle_from_the_leaving_atom": 110}, {"atoms": "Si2–Si4", "group": "SiH₃", "length_ang": 2.355, "bond_order": 0.96, "charge": 0.35, "angle_from_the_leaving_atom": 109}], "highest_filled_eV": -9.28, "lowest_empty_eV": 0.769}, "etchant_with_its_waters": {"molecules": "H₂NO⁻ + 3 H₂O", "highest_filled_eV": -8.154, "imaginary_modes_counted_as_real_per_cm": ["20i"]}}, "mechanism": "associative: the centre takes a new group, and the bond breaks afterwards", "lowest_path_found": [{"point": "the reactants' complex", "molecules": "Si₃H₇O⁻ + H₃NO + 3 H₂O", "free_energy_at_25_C_kJ_per_mol": {"ωB97M-V": -11.6, "PBE0-D3(BJ)": -14.5, "r²SCAN-D4": -16.8, "LC-ωPBE-D3(BJ)": -7.2, "CCSD(T)": -11.8, "ωB97M-V in C-PCM": -18.0}, "energy_without_thermal_terms_by_ωB97M-V_kJ_per_mol": -85.6, "centre": "Si2", "centre's_charge": 0.73, "centre's_neighbours": [{"atoms": "Si2–H5", "group": "H, which leaves", "length_ang": 1.502, "bond_order": 0.87, "charge": -0.19}, {"atoms": "Si2–O1", "group": "O", "length_ang": 1.618, "bond_order": 0.9, "charge": -1.02, "hydrogen_bonds_accepted": 3, "angle_from_the_leaving_atom": 113}, {"atoms": "Si2–Si3", "group": "SiH₃", "length_ang": 2.362, "bond_order": 0.94, "charge": 0.31, "angle_from_the_leaving_atom": 106}, {"atoms": "Si2–Si4", "group": "SiH₃", "length_ang": 2.362, "bond_order": 0.94, "charge": 0.31, "angle_from_the_leaving_atom": 106}]}, {"point": "saddle 1", "what": "Between the two ends of its descents, Si2–O6 forms and H11 moves from N7 to O1.", "unstable_mode_per_cm": "106i", "that_mode_mostly_changes": ["Si2–O6"], "free_energy_at_25_C_kJ_per_mol": {"ωB97M-V": 16.9, "PBE0-D3(BJ)": 20.8, "r²SCAN-D4": 15.3, "LC-ωPBE-D3(BJ)": 23.0, "CCSD(T)": 22.2, "ωB97M-V in C-PCM": 16.4}, "energy_without_thermal_terms_by_ωB97M-V_kJ_per_mol": -61.3, "centre": "Si2", "centre's_charge": 0.72, "centre's_neighbours": [{"atoms": "Si2–H5", "group": "H, which leaves", "length_ang": 1.521, "bond_order": 0.83, "charge": -0.23}, {"atoms": "Si2–O1", "group": "OH", "length_ang": 1.684, "bond_order": 0.73, "charge": -0.91, "hydrogen_bonds_accepted": 1, "angle_from_the_leaving_atom": 96}, {"atoms": "Si2–Si3", "group": "SiH₃", "length_ang": 2.345, "bond_order": 0.95, "charge": 0.34, "angle_from_the_leaving_atom": 104}, {"atoms": "Si2–Si4", "group": "SiH₃", "length_ang": 2.35, "bond_order": 0.94, "charge": 0.32, "angle_from_the_leaving_atom": 97}, {"atoms": "Si2–O6", "group": "O(N)", "length_ang": 2.311, "bond_order": 0.19, "charge": -0.64, "hydrogen_bonds_accepted": 2, "angle_from_the_leaving_atom": 177}]}, {"point": "intermediate 1", "what": "an adduct", "molecules": "Si₃H₁₀NO₂⁻ + 3 H₂O", "free_energy_at_25_C_kJ_per_mol": {"ωB97M-V": -7.0, "PBE0-D3(BJ)": 0.4, "r²SCAN-D4": -1.8, "LC-ωPBE-D3(BJ)": 0.3, "CCSD(T)": -0.8, "ωB97M-V in C-PCM": -3.0}, "energy_without_thermal_terms_by_ωB97M-V_kJ_per_mol": -80.5, "centre": "Si2", "centre's_charge": 0.74, "centre's_neighbours": [{"atoms": "Si2–H5", "group": "H, which leaves", "length_ang": 1.495, "bond_order": 0.88, "charge": -0.18}, {"atoms": "Si2–O1", "group": "OH", "length_ang": 1.797, "bond_order": 0.53, "charge": -0.97, "hydrogen_bonds_accepted": 0, "angle_from_the_leaving_atom": 89}, {"atoms": "Si2–Si3", "group": "SiH₃", "length_ang": 2.364, "bond_order": 0.93, "charge": 0.29, "angle_from_the_leaving_atom": 118}, {"atoms": "Si2–Si4", "group": "SiH₃", "length_ang": 2.367, "bond_order": 0.92, "charge": 0.3, "angle_from_the_leaving_atom": 125}, {"atoms": "Si2–O6", "group": "O(N)", "length_ang": 1.929, "bond_order": 0.41, "charge": -0.6, "hydrogen_bonds_accepted": 2, "angle_from_the_leaving_atom": 86}], "imaginary_modes_counted_as_real_per_cm": ["62i"]}, {"point": "saddle 2", "what": "Between the two ends of its descents, Si2–H5 breaks, H11 moves from O1 to O8 and H20 moves from O8 to H5.", "unstable_mode_per_cm": "1215i", "that_mode_mostly_changes": ["O8–H20", "H5–H20"], "free_energy_at_25_C_kJ_per_mol": {"ωB97M-V": 42.4, "PBE0-D3(BJ)": 41.4, "r²SCAN-D4": 29.8, "LC-ωPBE-D3(BJ)": 49.0, "CCSD(T)": 54.1, "ωB97M-V in C-PCM": 36.6}, "energy_without_thermal_terms_by_ωB97M-V_kJ_per_mol": -20.7, "centre": "Si2", "centre's_charge": 1.0, "centre's_neighbours": [{"atoms": "Si2–H5", "group": "H₂, which leaves", "length_ang": 2.202, "bond_order": 0.16, "charge": -0.34}, {"atoms": "Si2–O1", "group": "OH", "length_ang": 1.664, "bond_order": 0.74, "charge": -0.93, "hydrogen_bonds_accepted": 0, "angle_from_the_leaving_atom": 86}, {"atoms": "Si2–Si3", "group": "SiH₃", "length_ang": 2.344, "bond_order": 0.92, "charge": 0.29, "angle_from_the_leaving_atom": 74}, {"atoms": "Si2–Si4", "group": "SiH₃", "length_ang": 2.342, "bond_order": 0.93, "charge": 0.34, "angle_from_the_leaving_atom": 74}, {"atoms": "Si2–O6", "group": "O(N)", "length_ang": 1.716, "bond_order": 0.62, "charge": -0.66, "hydrogen_bonds_accepted": 0, "angle_from_the_leaving_atom": 173}], "other_changing_bonds": [{"atoms": "H5–H20", "length_ang": 1.027, "bond_order": 0.46}, {"atoms": "O8–H20", "length_ang": 1.231, "bond_order": 0.42}]}, {"point": "the products' complex", "molecules": "Si₃H₈NO₂⁻ + H₂ + 3 H₂O", "free_energy_at_25_C_kJ_per_mol": {"ωB97M-V": -79.9, "PBE0-D3(BJ)": -69.7, "r²SCAN-D4": -81.7, "LC-ωPBE-D3(BJ)": -72.4, "CCSD(T)": -79.4, "ωB97M-V in C-PCM": -83.3}, "energy_without_thermal_terms_by_ωB97M-V_kJ_per_mol": -125.5, "centre": "Si2", "centre's_charge": 1.07, "centre's_neighbours": [{"atoms": "Si2–H5", "group": "H₂, which leaves", "length_ang": 3.763, "bond_order": 0, "charge": 0.01}, {"atoms": "Si2–O1", "group": "O", "length_ang": 1.597, "bond_order": 0.97, "charge": -1.06, "hydrogen_bonds_accepted": 2}, {"atoms": "Si2–Si3", "group": "SiH₃", "length_ang": 2.374, "bond_order": 0.89, "charge": 0.25}, {"atoms": "Si2–Si4", "group": "SiH₃", "length_ang": 2.363, "bond_order": 0.91, "charge": 0.3}, {"atoms": "Si2–O6", "group": "O(N)", "length_ang": 1.703, "bond_order": 0.65, "charge": -0.66, "hydrogen_bonds_accepted": 0}]}], "barrier": {"at_25_C_kJ_per_mol": {"ωB97M-V": 53.9, "PBE0-D3(BJ)": 55.9, "r²SCAN-D4": 46.6, "LC-ωPBE-D3(BJ)": 56.2, "CCSD(T)": 65.9, "ωB97M-V in C-PCM": 54.6}, "range_over_the_methods_kJ_per_mol": 19.3, "that_range_as_percent_of_ωB97M-V's_barrier": 36, "by_ωB97M-V_it_runs": "from the reactants' complex to saddle 2", "its_parts_by_ωB97M-V_kJ_per_mol": {"energy_in_a_vacuum": 88.5, "the_continuum": -23.6, "zero_point_energy": -16.8, "thermal_enthalpy": -2.3, "minus_T_times_entropy": 8.1}, "the_same_rise_by_the_structures'_B3LYP-D4_kJ_per_mol": 68.9}, "rates": [{"celsius": 25, "barrier_by_ωB97M-V_kJ_per_mol": 53.9, "log10_of_the_rate_per_second_with_1_mol_per_L_of_etchant": {"ωB97M-V": 3.3, "PBE0-D3(BJ)": 3.0, "r²SCAN-D4": 4.6, "LC-ωPBE-D3(BJ)": 2.9, "CCSD(T)": 1.2, "ωB97M-V in C-PCM": 3.2}, "log10_of_the_dilute_rate_constant_from_the_separate_reactants_by_ωB97M-V_L_per_mol_s": 5.4}, {"celsius": 80, "barrier_by_ωB97M-V_kJ_per_mol": 54.7, "log10_of_the_rate_per_second_with_1_mol_per_L_of_etchant": {"ωB97M-V": 4.8, "PBE0-D3(BJ)": 4.5, "r²SCAN-D4": 5.8, "LC-ωPBE-D3(BJ)": 3.9, "CCSD(T)": 3.0, "ωB97M-V in C-PCM": 4.7}}], "net_reaction": {"about": "That bond's reaction with the neutral reagent, between separate molecules in the continuum with no explicit water, each at 1 mol/L but for water, which is pure. Against eight measured equilibria, ωB97M-V's net reactions are 28 kJ/mol (109%) too favourable for the four in which HF replaces a borate's OH, and 6 (47%) off on average for the rest.", "smiles": "NO + O[SiH]([SiH3])[SiH3] >> NO[Si](O)([SiH3])[SiH3] + [H][H]", "free_energy_at_25_C_kJ_per_mol": {"ωB97M-V": -66.1, "PBE0-D3(BJ)": -55.5, "r²SCAN-D4": -69.4, "LC-ωPBE-D3(BJ)": -60.1, "CCSD(T)": -65.5, "ωB97M-V in C-PCM": -70.6}, "energy_without_thermal_terms_by_ωB97M-V_kJ_per_mol": -66.8}, "other_saddles_or_held_points": {"about": "These are the structures' own B3LYP-D4 energies, with no thermal terms, above the reactants' complex. None is on the paths above.", "list": [{"between": ["the products' complex", "an intermediate with the bond broken and a new group on the centre"], "is_a_saddle": true, "energy_kJ_per_mol": 87.3, "changing_bonds_ang": ["O–H 1.03", "H–H 1.07", "O–H 1.53", "O–H 1.19"]}, {"between": ["intermediate 1", "an intermediate with the bond broken and a new group on the centre"], "is_a_saddle": true, "energy_kJ_per_mol": 96.5, "changing_bonds_ang": ["Si–H 2.49"]}]}, "starts_in_the_search": 8905, "series": ["Si–H, with OH or SiH₃ on the centre, in which what changes is the number of SiH₃ groups on the centre", "M(OH)–H with two M′H₃ groups, in which what changes is the elements M and M′", "Si(SiH₃)(OH)R–H, in which what changes is the group R on the centre", "Si(SiH₃)₂(OH)–H with each etchant"], "structures_ang": {"the separate cluster": ["O -0.884 -1.201 -1.616", "Si -0.354 0.138 -0.758", "Si -1.498 0.364 1.288", "Si 1.972 0.069 -0.392", "H -0.777 -2.074 -1.207", "H -0.682 1.289 -1.640", "H -1.045 1.600 1.982", "H -2.969 0.446 1.080", "H -1.213 -0.800 2.169", "H 2.719 -0.046 -1.674", "H 2.406 1.311 0.303", "H 2.326 -1.096 0.463"], "the reactants' complex": ["O 0.138 0.120 0.457", "Si -1.110 0.921 1.103", "Si -3.161 -0.219 0.831", "Si -1.386 3.066 0.153", "H -0.958 1.144 2.580", "O -0.194 -2.358 -0.282", "N 1.045 -2.854 -0.788", "O 3.168 -1.033 -1.105", "O 2.509 -0.326 1.638", "O 1.518 1.222 -1.489", "H -0.025 -1.399 -0.014", "H -3.149 -1.571 1.459", "H -3.488 -0.409 -0.611", "H -4.288 0.544 1.442", "H -1.657 2.983 -1.311", "H -0.181 3.926 0.328", "H -2.537 3.786 0.773", "H 0.824 -3.283 -1.692", "H 1.313 -3.631 -0.174", "H 2.425 -1.690 -1.001", "H 2.699 -0.205 -1.350", "H 2.974 -0.594 0.820", "H 1.595 -0.130 1.294", "H 0.942 0.821 -0.766", "H 0.984 1.169 -2.295"], "saddle 1": ["O -0.484 -0.302 2.122", "Si -1.405 -0.322 0.712", "Si -1.470 -2.324 -0.508", "Si -1.705 1.540 -0.691", "H -2.764 -0.275 1.394", "O 0.715 -0.336 -0.209", "N 1.600 -0.993 0.705", "O 1.654 2.128 -0.034", "O 0.598 2.291 2.565", "O 1.460 -0.802 -2.679", "H 0.446 -0.616 1.901", "H -2.728 -3.113 -0.339", "H -0.352 -3.228 -0.114", "H -1.332 -2.068 -1.970", "H -3.116 1.504 -1.181", "H -1.543 2.837 0.026", "H -0.834 1.587 -1.895", "H 2.515 -0.534 0.636", "H 1.739 -1.952 0.370", "H 2.617 2.035 -0.073", "H 1.293 1.195 -0.156", "H 0.144 1.422 2.540", "H 1.027 2.336 1.681", "H 0.782 -1.373 -3.069", "H 1.141 -0.636 -1.736"], "intermediate 1": ["O 2.219 -2.263 1.065", "Si 0.926 -1.076 0.681", "Si 1.883 0.647 1.986", "Si 1.462 -1.102 -1.624", "H -0.068 -1.982 1.335", "O -0.587 0.025 0.213", "N -1.518 0.276 1.261", "O -3.749 1.090 -0.188", "O -2.154 -0.666 -1.896", "O -0.119 2.443 -0.924", "H 3.110 -2.011 0.777", "H 1.066 1.888 2.135", "H 2.224 0.198 3.369", "H 3.178 1.069 1.371", "H 1.041 -2.389 -2.254", "H 0.895 -0.013 -2.470", "H 2.945 -1.038 -1.788", "H -1.059 0.894 1.941", "H -1.665 -0.617 1.750", "H -3.487 0.581 -0.979", "H -3.002 0.872 0.437", "H -1.796 -0.205 -2.669", "H -1.542 -0.425 -1.150", "H -0.277 1.549 -0.524", "H 0.073 2.256 -1.855"], "saddle 2": ["O 1.357 -0.190 0.341", "Si 0.390 0.292 -0.924", "Si -1.899 0.476 -0.453", "Si 1.249 1.996 -2.283", "H 0.142 2.166 0.204", "O 0.568 -1.052 -1.978", "N 0.108 -2.301 -1.430", "O 0.683 1.529 2.293", "O -0.938 -2.573 1.171", "O -0.382 -0.808 3.319", "H 1.260 0.362 1.159", "H -2.732 -0.631 -1.012", "H -2.183 0.538 1.005", "H -2.401 1.736 -1.068", "H 2.405 2.661 -1.620", "H 1.729 1.536 -3.621", "H 0.204 3.027 -2.529", "H -0.551 -2.446 0.261", "H 0.921 -2.924 -1.467", "H 0.374 1.960 1.182", "H 1.400 2.097 2.615", "H -0.553 -2.668 -2.123", "H -0.633 -3.449 1.450", "H 0.013 0.030 2.983", "H -0.529 -1.365 2.524"], "the products' complex": ["O 0.993 -0.458 0.648", "Si 0.365 0.150 -0.689", "Si -1.941 0.675 -0.477", "Si 1.536 2.033 -1.505", "H -0.377 2.707 1.969", "O 0.509 -0.862 -2.052", "N -0.226 -2.100 -1.979", "O 2.884 0.906 1.893", "O -1.800 -2.968 0.256", "O -0.475 -1.711 2.394", "H 2.160 0.394 1.422", "H -2.143 2.145 -0.637", "H -2.778 0.018 -1.522", "H -2.510 0.307 0.849", "H 2.971 1.734 -1.776", "H 0.942 2.548 -2.772", "H 1.493 3.148 -0.519", "H -1.258 -2.628 -0.497", "H 0.481 -2.831 -2.104", "H -0.134 2.004 2.131", "H 2.445 1.710 2.208", "H -0.793 -2.116 -2.832", "H -1.387 -2.564 1.052", "H -1.056 -1.052 2.801", "H 0.095 -1.190 1.737"]}, "run_times": ["search by a learned potential (OrbMol-v2) plus a model of solvation (25 atoms): 617 s on 32 vCPUs (AMD EPYC).", "convergence of saddles, with the descents to their ends, by B3LYP-D4 in C-PCM water, in PySCF, 4 runs (25 atoms): 580 to 818 s each on 8 vCPUs (AMD EPYC).", "relaxation of the lowest candidates by B3LYP-D4 in C-PCM water, in PySCF, 3 runs (25 atoms): 384 to 477 s each on 8 vCPUs (AMD EPYC).", "vibrations by B3LYP-D4 in C-PCM water, in PySCF, 6 runs (15 to 25 atoms): 131 to 655 s each on 16 vCPUs (AMD EPYC).", "def2-TZVPD single points in PySCF, in four functionals in SMD water, and in ωB97M-V also in C-PCM and a vacuum, 11 runs (2 to 25 atoms): 5 to 1,018 s each on 4 vCPUs (AMD EPYC).", "search by a learned potential (OrbMol-v2) plus a model of solvation, 3 runs (12 to 15 atoms): 17 to 217 s each on 16 vCPUs (AMD EPYC).", "relaxation of the lowest candidates by B3LYP-D4 in C-PCM water, in PySCF, 5 runs (2 to 15 atoms): 12 to 196 s each on 4 vCPUs (AMD EPYC, Intel Xeon).", "vibrations by B3LYP-D4 in C-PCM water, in PySCF, 4 runs (2 to 13 atoms): 4 to 205 s each on 4 vCPUs (AMD EPYC).", "search by a learned potential (OrbMol-v2) plus a model of solvation, 2 runs (2 to 5 atoms): 13 to 72 s each on 4 vCPUs (AMD EPYC)."]}